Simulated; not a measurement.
{"material": "amorphous Ge₁₆Se₇₅S₉", "nominal_atomic_percent": {"Ge": 16.0, "S": 9.0, "Se": 75.0}, "how_its_cells_were_made": "A learned potential (a NEP) cooled 6 melts of about 100 atoms (starting temperature 1200 K) at 0.7 K/ps, under 0.3 GPa, and another, PET-MAD, annealed them. VASP, in r²SCAN+rVV10 without spin, then relaxed each glass's atoms and volume at 0 K. The melts were cooled under a load, which was chosen to bring six trial glasses near their measured densities. So fast a quench leaves more disorder than a real glass has, and the composition may really crystallise or unmix.", "cell": "Number 4 of 6. One cell's values scatter about the glass's.", "atoms_in_the_cell": {"Ge": 16, "S": 9, "Se": 75}, "structure": {"method": "A learned potential's quench, last relaxed in r²SCAN+rVV10 by our DFT code.", "cubic_cell_side_angstrom": 14.534, "positions_angstrom": {"Ge": [[1.6, 0.22, 0.71], [8.32, 3.21, 11.88], [7.93, 10.98, 8.15], [3.9, 11.95, 5.47], [3.45, 3.09, 0.32], [11.38, 7.94, 1.76], [1.19, 10.32, 7.09], [4.66, 6.39, 1.07], [13.09, 8.6, 8.48], [11.75, 3.35, 11.51], [6.83, 11.26, 11.42], [5.54, 1.58, 12.59], [1.93, 13.59, 7.95], [11.19, 2.97, 4.19], [11.72, 12.21, 12.7], [7.76, 2.28, 5.42]], "S": [[12.91, 4.31, 4.78], [5.23, 6.57, 7.0], [11.38, 1.08, 5.38], [13.5, 10.41, 7.2], [9.43, 3.33, 13.8], [7.15, 12.53, 9.57], [5.52, 2.21, 0.2], [7.55, 1.15, 11.76], [1.96, 11.52, 8.8]], "Se": [[5.91, 5.24, 8.55], [9.85, 3.62, 10.1], [11.49, 2.61, 1.87], [9.83, 12.97, 11.48], [5.49, 3.06, 5.57], [7.06, 8.91, 8.99], [12.94, 13.57, 10.39], [13.17, 14.23, 12.68], [0.71, 1.65, 5.86], [6.72, 7.14, 3.59], [2.98, 7.66, 2.21], [10.17, 6.26, 0.58], [7.19, 11.31, 5.93], [7.7, 0.27, 4.12], [2.68, 9.03, 13.69], [3.88, 14.0, 6.66], [11.31, 5.63, 8.07], [11.44, 9.79, 4.74], [1.72, 11.12, 4.95], [9.83, 12.83, 6.2], [0.56, 11.3, 0.68], [2.23, 0.52, 9.78], [9.12, 4.05, 4.65], [5.94, 5.08, 2.58], [4.74, 3.33, 11.16], [4.41, 10.94, 11.11], [14.46, 12.57, 2.52], [4.83, 12.64, 3.41], [0.89, 7.56, 13.38], [3.89, 8.77, 11.62], [5.12, 10.11, 6.3], [11.11, 8.79, 9.83], [5.18, 3.01, 7.86], [10.8, 11.09, 0.05], [13.36, 11.25, 11.21], [13.85, 0.05, 1.44], [13.66, 5.02, 2.82], [3.39, 5.25, 13.95], [10.29, 11.35, 7.98], [7.9, 9.16, 11.17], [12.76, 6.97, 6.78], [14.44, 14.23, 6.88], [4.28, 10.51, 2.43], [11.04, 1.81, 13.18], [1.28, 3.15, 7.58], [9.82, 8.82, 3.31], [4.52, 14.01, 12.39], [13.9, 4.02, 8.55], [0.37, 8.12, 9.96], [12.58, 5.44, 12.31], [13.56, 2.38, 10.33], [7.17, 6.68, 5.77], [10.69, 6.72, 12.87], [4.42, 14.17, 10.05], [5.38, 10.82, 0.41], [3.01, 0.67, 2.59], [8.39, 1.38, 7.54], [11.34, 12.06, 4.45], [7.16, 9.25, 0.56], [8.11, 12.49, 13.06], [6.47, 4.73, 11.94], [10.72, 1.84, 7.35], [3.21, 6.35, 4.24], [8.18, 0.88, 1.92], [6.2, 7.4, 14.07], [10.48, 0.47, 1.78], [13.75, 8.55, 12.06], [12.58, 9.58, 0.51], [2.29, 12.68, 14.31], [2.12, 8.15, 7.44], [2.74, 3.03, 2.57], [9.75, 7.3, 8.52], [1.8, 1.93, 13.6], [1.38, 6.87, 5.54], [13.43, 7.34, 2.85]]}}, "density": {"method": "The volume that VASP's r²SCAN+rVV10 gave after the learned potential's quench.", "known_error": "It was about 4% under the measured density in 32 chalcogenide glasses and films.", "g_per_cm3": 3.99}, "thermal_conductivity": {"method": "Calculated by the harmonic theory of Allen and Feldman, in r²SCAN+rVV10 without spin, by our plane-wave PAW DFT code. That relaxed the cell's atoms again at its volume, to 0.003 eV/Å, and found its force constants by perturbation theory, at 300 eV and Γ. They were interpolated to 4×4×4 wavevectors, with the long-ranged forces of the Born charges. A mode's diffusivity sums its couplings to the others by the heat flux, and we gave that sum's delta function a Gaussian's standard deviation of 0.39 meV, which is four spacings of the lower half of the modes. The modes have Bose–Einstein statistics, and the structure is frozen at every temperature. Anharmonicity, the long free paths of sound waves, any electrons' heat and a film's interfaces are left out.", "known_error": "It usually reads low, and it failed its check on changes. For about 35 chalcogenide glasses and films at room temperature, it gave a median of about 0.75 of the measured value, and 0.6 to 1.15 for eight in ten. Most bulk selenides read about 0.7, as did Ge₂Sb₂Te₅, the best-measured film, while one laboratory's films and two Te-rich glasses mostly read high. It followed the changes among bulk Ge–Ga–Se glasses, but among like tellurides it did worse than assuming none. Other temperatures are unchecked, and many such glasses soften or crystallise below 600 K.", "at_300_k_w_per_m_k": 0.129, "along_x_y_and_z_at_300_k_w_per_m_k": [0.122, 0.134, 0.131], "by_temperature_w_per_m_k": {"100 K": 0.118, "150 K": 0.124, "200 K": 0.127, "250 K": 0.128, "300 K": 0.129, "400 K": 0.13, "500 K": 0.13, "600 K": 0.13}}, "dielectric_response": {"method": "Perturbation theory in r²SCAN+rVV10 by our DFT code, on one shifted k-point, with the ions' part from the harmonic modes at Γ. One soft mode can dominate that part in a cell.", "known_error": "These weren't checked against measurements, and defect levels in a quenched cell's gap can inflate them. In 99 chalcogenide cells the electronic constant was a median 6% above that of a method in VASP, and the static one 9%.", "electronic_dielectric_constant": 6.48, "static_dielectric_constant": 8.38, "mean_born_charges_e": {"Ge": 2.44, "S": -1.34, "Se": -0.36}}, "run_times": ["r²SCAN+rVV10 relaxation, perturbation theory with a field and Allen–Feldman sums in our DFT code (100 atoms): 960 s on 16 vCPUs (AMD EPYC)."]}